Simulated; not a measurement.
{"formula": "CaNiPdO4", "space_group": "Imma", "property": "effective masses", "method": {"name": "r²SCAN+U without spin–orbit coupling or phonons, as the bare bands' conductivity masses, averaged over each edge's carriers at 300 K", "program": "The DFT code and BoltzTraP2 26.3.1", "known_error": "We have no test on magnets, whose masses depend strongly on the functional and the U."}, "notes": ["A carrier's mass is the harmonic mean over directions.", "The distance to the next band is the least at one k-point, among the states within 0.1 eV of the edge.", "The moments are held in their order, which a real crystal may have lost at 300 K. Another order, even of nearly the same energy, can halve or double a heavy mass.", "Values are capped at 50 mₑ. A heavier mass is only rough, and the interpolation's noise can make it far too light.", "These masses can depend strongly on the U, and with the same U two codes differed by a quarter in one of our tests. Real carriers in such a crystal may hop as small polarons, which are left out.", "The remaining notes are on the crystal's structure and ground state.", "In our tests on oxides of divalent Mn or Ni, the gap in r²SCAN with a U was mostly too narrow, by up to 1.8 eV.", "r²SCAN+U can choose the wrong magnetic order, or give one to a crystal that really has none."], "caution": "Some of these results are doubtful; see the notes after them.", "values": {"electron_mass_mₑ": 1.7, "electron_masses_by_direction_mₑ": {"along b": 1.0, "along a": 1.8, "along c": 4.7}, "electron_density_of_states_mass_mₑ": 4.6, "effective_density_of_conduction_states_at_300_K_per_cm3": 2.4e+20, "distance_to_the_next_conduction_band_of_its_spin_eV": 0.0, "hole_mass_mₑ": 2.1, "hole_masses_by_direction_mₑ": {"along a": 0.71, "along c": "over 50", "along b": "over 50"}, "hole_density_of_states_mass_mₑ": 7.6, "effective_density_of_valence_states_at_300_K_per_cm3": 5.2e+20, "distance_to_the_next_valence_band_of_its_spin_eV": 0.28}, "structure": {"cell": {"a": 6.092, "b": 6.129, "c": 9.197}, "sites": [["Ca", "4e", 0, 0.25, 0.6368], ["Ni", "4c", 0.25, 0.25, 0.25], ["Pd", "4a", 0, 0, 0], ["O", "8h", 0, 0.0265, 0.2183], ["O", "8i", 0.2149, 0.25, 0.0161]], "relaxed_in": "r²SCAN+U (U = 2.4 eV on Ni)", "starting_structure": "a calculated one from the Alexandria database"}, "ground_state": {"method": "r²SCAN+U", "program": "dft", "energy_above_hull_meV_per_atom": 66, "magnetic_order": "antiferromagnetic"}, "notes_on_the_results": {"notes": ["Holes: 0.71 mₑ along a, 140 along c and 390 along b, with a harmonic mean of 2.13. Their density-of-states mass, with all bands and valleys, is 7.55 mₑ. At the edge's own wavevector, the next band of its spin lies 0.45 eV lower. Among the states within 0.1 eV of the edge, that vertical distance falls to about 0.28 eV.", "The gap of these bands, 0.73 eV, is well under HSE06's, 1.79, but HSE06 can overstate the gaps of such compounds, so either may be the nearer.", "The magnetic cell is twice as large as the crystal's primitive cell. That folds the bands, so the next band can be the same one, brought from another wavevector."]}, "run_times": {"this_property": ["r²SCAN+U single point with band energies, 7 runs (28 atoms, 108 k-points, spin-polarised): from 22 s (bands at 1 k-point) to 1.7 min (bands at 320 k-points) on 16 vCPUs (AMD EPYC), summing to 7.8 min.", "BoltzTraP2, band interpolation and Boltzmann transport (28 atoms, 12 bands, 690 irreducible k-points): 15 s on 4 vCPUs (Intel Xeon).", "Together these used 2.1 vCPU-hours."]}}